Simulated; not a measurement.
{"formula": "CdGa2S4", "space_group": "I-4", "property": "relaxed structure and ground state", "method": {"name": "MS2", "program": "VASP 6.6.1", "in_general": "The crystal is relaxed with density functional theory in VASP, a plane-wave PAW code, using MS2, a meta-GGA functional, with spin. DFT starts from a learned potential's guess (PET-MAD or PET-OMat) where that lies near the starting structure, and from the starting structure too where the guess goes far. A few collinear magnetic orders are tried wherever a moment survives, and the relaxation keeps the starting symmetry unless such an order lowers it. All this is at 0 K, for perfectly ordered crystals, without zero-point energy, spin–orbit coupling, a Hubbard U or long-range dispersion forces. VASP gives the energies, forces and stresses, and our own optimiser moves the atoms and the cell, with the stress corrected for the finite cutoff. In our tests, runs on one structure settled in states up to 0.17 eV per atom apart, and volumes were up to 8% too small."}, "structure": {"cell": {"a": 5.592, "c": 10.215}, "sites": [["Cd", "2a", 0, 0, 0], ["Ga", "2b", 0, 0, 0.5], ["Ga", "2c", 0, 0.5, 0.25], ["S", "8g", 0.2333, 0.2279, 0.6353]], "relaxed_in": "MS2", "starting_structure": "a measured one from the Crystallography Open Database", "before_relaxation": {"space_group": "I-4", "cell": {"a": 5.576, "c": 10.074}, "sites": [["Cd", "2a", 0, 0, 0], ["Ga", "2b", 0, 0, 0.5], ["Ga", "2c", 0, 0.5, 0.25], ["S", "8g", 0.23, 0.24, 0.64]]}}, "values": {"volume_Å3_per_atom": 22.82, "density_g_per_cm3": 3.95, "formation_energy_eV_per_atom": -0.729, "band_gap_eV": 2.66, "least_direct_gap_eV": 2.66, "magnetic_order": "none"}, "measured": ["Measured at an unlisted temperature: a = 5.576 Å and c = 10.074 Å (Hahn et al., Zeitschrift für anorganische und allgemeine Chemie 279, 241, 1955; COD 1537372). The relaxed volume is 2.0% larger. In the measured cell, the relaxed fractional coordinates put every atom within 0.09 Å of its measured place."], "notes_on_the_results": {"notes": ["Relaxed CdGa₂S₄: space group I-4, 7 atoms in the primitive cell, 22.82 Å³ per atom, 3.95 g/cm³", "Neighbours: Cd has 4 S at 2.54 Å [CdS₄ tetrahedron, angles 107 to 114°]. Ga1 has 4 S at 2.29 Å [GaS₄ tetrahedron]. Ga2 has 4 S at 2.29 Å [GaS₄ tetrahedron, angles 105 to 118°]. S has 2 Ga at 2.29 Å (112° apart) and 1 Cd at 2.54 Å. The shortest Cd–Ga distance is 3.79 Å and Ga–Ga 3.79 Å.", "Formation energy: −0.729 eV per atom, from hcp Cd (space group P6_3/mmc), α-Ga (space group Cmce) and orthorhombic S₈ (space group Fddd).", "Magnetism: no moments survive from a start with parallel spins.", "Band gap (MS2): 2.66 eV, direct, at Γ."]}, "run_times": {"this_calculation": ["VASP, MS2 single point, 2 runs (7 atoms): 1.8 min (32 k-points, spin-polarised, light settings) and 4.7 min (128 k-points) on 4 vCPUs.", "The learned potential PET-OMat, finite-difference Hessian to precondition DFT's relaxation (7 atoms): 10 s on 4 vCPUs (Intel Xeon).", "VASP, MS2 relaxation (7 atoms, 32 k-points, 3 steps): 3.4 min on 16 vCPUs (AMD EPYC).", "VASP, MS2 single point with band energies (7 atoms, 4×4×4 k-mesh, bands at 158 k-points): 11 min on 16 vCPUs (AMD EPYC).", "Together these used 4.1 vCPU-hours."]}}